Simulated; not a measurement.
{"formula": "BiCr2TaO8", "space_group": "Cmmm", "property": "effective masses", "method": {"name": "r²SCAN+U without spin–orbit coupling or phonons, as the bare bands' conductivity masses, averaged over each edge's carriers at 300 K", "program": "The DFT code and BoltzTraP2 26.3.1"}, "notes": ["A carrier's mass is the harmonic mean over directions.", "The distance to the next band is the least at one k-point, among the states within 0.1 eV of the edge.", "Spin–orbit coupling on its heavy atoms can change the masses markedly.", "The moments are held in their order, which a real crystal may have lost at 300 K. Another order, even of nearly the same energy, can halve or double a heavy mass.", "These masses can depend strongly on the U, and with the same U two codes differed by a quarter in one of our tests. Real carriers in such a crystal may hop as small polarons, which are left out.", "The remaining notes are on the crystal's structure and ground state.", "In our tests on oxides, the gap in r²SCAN with a U missed measured ones by 0.5 eV on average, and was about as often too wide as too narrow.", "r²SCAN+U can choose the wrong magnetic order, or give one to a crystal that really has none."], "caution": "Some of these results are doubtful; see the notes after them.", "structure": {"cell": {"a": 6.494, "b": 6.612, "c": 6.325}, "sites": [["Bi", "2a", 0, 0, 0], ["Cr", "4l", 0, 0.5, 0.259], ["Ta", "2d", 0, 0, 0.5], ["O", "4g", 0.3167, 0, 0], ["O", "4h", 0.3047, 0, 0.5], ["O", "8n", 0, 0.201, 0.266]], "relaxed_in": "r²SCAN+U (U = 1 eV on Cr)", "starting_structure": "a calculated one from the Alexandria database"}, "values": {"electron_mass_mₑ": 0.63, "electron_masses_by_direction_mₑ": {"along a": 0.5, "along c": 0.6, "along b": 0.92}, "electron_density_of_states_mass_mₑ": 0.63, "effective_density_of_conduction_states_at_300_K_per_cm3": 1.3e+19, "distance_to_the_next_conduction_band_of_its_spin_eV": 1.05, "hole_mass_mₑ": 3.4, "hole_masses_by_direction_mₑ": {"along b": 1.9, "along c": 3.6, "along a": 14}, "hole_density_of_states_mass_mₑ": 5.7, "effective_density_of_valence_states_at_300_K_per_cm3": 3.4e+20, "distance_to_the_next_valence_band_of_its_spin_eV": 0.02}, "ground_state": {"method": "r²SCAN+U", "program": "dft", "energy_above_hull_meV_per_atom": 116, "magnetic_order": "antiferromagnetic"}, "notes_on_the_results": {"notes": ["The gap of these bands, 0.22 eV, is well under HSE06's, 1.32, but HSE06 can overstate the gaps of such compounds, so either may be the nearer.", "The real crystal may be a metal, without these band edges.", "The magnetic cell is twice as large as the crystal's primitive cell. That folds the bands, so the next band can be the same one, brought from another wavevector."], "on_the_method": {"known_error": "We have no test on magnets or on bands as narrow as its holes', whose masses depend strongly on the functional and the U, and whose real carriers often hop as small polarons."}}, "run_times": {"this_property": ["r²SCAN+U single point with band energies, 6 runs (24 atoms, 392 k-points, spin-polarised): from 28 s (bands at 4 k-points) to 94 s (bands at 238 k-points) on 16 vCPUs (AMD EPYC), summing to 6.2 min.", "BoltzTraP2, band interpolation and Boltzmann transport (24 atoms, 8 bands, 501 irreducible k-points): 14 s on 4 vCPUs (AMD EPYC).", "Together these used 1.7 vCPU-hours."]}}